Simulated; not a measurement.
{"formula": "CaOs4Si2", "space_group": "Cmmm", "property": "relaxed structure and formation energy", "method": {"name": "r²SCAN", "program": "our DFT code", "known_error": "On alloys and other crystals with few anions or none in our tests, it missed measured formation enthalpies by 0.05 eV per atom and volumes by 1.5% on average. Its competing phases and elements may have used any of our builds. Put on one zero, their energies agreed within 0.13 meV per atom in nine of ten, but about one magnetic run in fifty ended in another state."}, "notes": ["A learned potential took the relaxation's first steps, and DFT finished it. No distortion of lower symmetry was looked for, except any that an order of spins or orbitals brings, so the crystal may be unstable against one.", "The values with spin–orbit coupling rest on a further run, with no atom moved. All the others leave it out. In our tests on six compounds, our DFT code and VASP differed by 0.01 eV per atom on average in the coupling's effect on the formation energy.", "The hull is built from a list of measured and predicted phases of these elements, in the same method. Most of those were relaxed by a learned potential and then loosely by DFT, which in a few left the potential's cell as it was.", "In our tests the cohesive energies of 22 transition metals missed by 0.4 eV per atom on average, and a compound carries its elements' errors in proportion.", "The states at the Fermi level are averaged over about 0.1 eV.", "A label such as Os1 counts that element's sites, in the structure's order.", "The formation energy is relative to fcc Ca, hcp Os and diamond Si.", "Our list of phases has no other structure of this formula, so none was compared."], "values": {"formation_energy_eV_per_atom": -0.441, "energy_above_hull_meV_per_atom": 0, "cohesive_energy_eV_per_atom": 6.71, "band_gap_eV": 0.0, "states_at_fermi_level_per_eV_per_atom": 0.16, "unenhanced_sommerfeld_coefficient_mJ_per_K2_per_mol_of_atoms": 0.38, "density_g_per_cm3": 12.81, "volume_Å3_per_atom": 15.88, "magnetic_order": "none", "formation_energy_with_spin_orbit_eV_per_atom": -0.431, "band_gap_with_spin_orbit_eV": 0.0, "states_at_fermi_level_with_spin_orbit_per_eV_per_atom": 0.17, "dimensions_of_bonding": 3, "is_polar": false, "nearest_neighbours_Å": {"Si–Si": 2.43, "Os–Si": 2.46, "Ca–Si": 3.05}, "neighbours": {"Ca": "8 Si at 3.05 Å and 8 Os (4 at 3.31 and 4 at 3.36 Å)", "Os1": "2 Si at 2.48 Å, 8 Os (2 at 2.58, 2 at 2.61 and 4 at 2.80 Å) and 2 Ca at 3.36 Å", "Os2": "2 Si at 2.46 Å, 8 Os (2 at 2.61, 2 at 2.66 and 4 at 2.80 Å) and 2 Ca at 3.31 Å [1 more Si at 3.20 Å]", "Si": "1 Si at 2.43 Å, 4 Os (2 at 2.46 and 2 at 2.48 Å) and 4 Ca at 3.05 Å"}, "shortest_distances_of_other_pairs_Å": {"Ca–Ca": 3.95}, "lowest_mixture_of_other_formulas": [{"formula": "CaOs2Si2", "space_group": "I4/mmm", "share_of_atoms": 0.714, "formation_energy_eV_per_atom": -0.587, "structure_is_by_analogy": true}, {"formula": "Os", "share_of_atoms": 0.286}], "energy_above_that_mixture_meV_per_atom": -22}, "structure": {"cell": {"a": 3.977, "b": 14.144, "c": 3.952}, "sites": [["Ca", "2a", 0, 0, 0], ["Os", "4i", 0, 0.3083, 0], ["Os", "4j", 0, 0.1877, 0.5], ["Si", "4j", 0, 0.4142, 0.5]], "relaxed_in": "r²SCAN", "before_relaxation": {"source": "a calculated one from the Alexandria database", "space_group": "Cmmm", "cell": {"a": 3.997, "b": 14.234, "c": 3.967}, "sites": [["Ca", "2a", 0, 0, 0], ["Os", "4i", 0, 0.3086, 0], ["Os", "4j", 0, 0.1872, 0.5], ["Si", "4j", 0, 0.4151, 0.5]]}}, "notes_on_the_results": {"notes": ["The relaxed crystal is itself among the listed phases, one from Alexandria.", "No lower state came from starting with parallel spins.", "Its electrons could fill whole bands, but these overlap the next by at least 1.03 eV."]}, "run_times": {"relaxation_and_ground_state": ["The learned potential PET-MAD, first guess at the structure, which DFT may not use (7 atoms): 11 s on 4 vCPUs (Intel Xeon).", "Our DFT code, r²SCAN single point, 5 runs (7 atoms): from 11 s (280 k-points, light settings) to 21 s (800 k-points) on 4 vCPUs (Intel Xeon), summing to 78 s.", "Our DFT code, r²SCAN relaxation (7 atoms, 336 k-points, 6 steps): 23 s on 4 vCPUs (Intel Xeon).", "Our DFT code, r²SCAN single point with band energies (7 atoms, 400 k-points, bands at 351 k-points): 10 s on 16 vCPUs (Intel Xeon).", "Our DFT code, r²SCAN single point with density of states (7 atoms, 160 k-points, 1,280-point k-mesh for the density of states): 30 s on 4 vCPUs (Intel Xeon).", "Our DFT code, r²SCAN+SOC single point with density of states (7 atoms, 160 k-points, 1,280-point k-mesh for the density of states): 27 s on 16 vCPUs (Intel Xeon).", "Together these used 19 vCPU-minutes."]}}